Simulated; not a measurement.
{"material": "P4/mmm CuAu(001) on Pm-3m SmRh(110)", "family": "joints between two conductors", "design": {"substrate": "SmRh", "film": "CuAu", "fit": 1}, "method": "One abrupt interface between two stoichiometric slabs in vacuum, at 0 K, with the film strained to the substrate. Indices are on the axes of each space group's standard setting. Each crystal was relaxed beforehand in r²SCAN+rVV10 in VASP. The learned potential PET-MAD ranked its faces and endings, and with D3 chose the arrangement, and but for magnetic metals and some other magnets set the film's thinning and inner displacements and each slab's far face, which DFT holds as they are. r²SCAN+rVV10 in our DFT code (PAW, 480 eV, dipole correction) relaxed up to 6 Å on each side of the interface, and the same atoms of each slab alone, for up to three pairs of endings. The values are those of the pair with the highest work of separation less the cost of its two cuts, which is the potential's less what the bare slabs gain in DFT.", "check_against_measurements": {"summary": "The works were compared with published values for 30 pairs. The 6 pairs of solid elements, whose values rest on estimated surface energies, were 0.27 J/m² off (root mean square), but the 24 of a metal on a carbide, nitride or boride, mostly measured as liquid drops and then raised by 28% (the median by which the solid metals' calculated surface energies exceed their liquids' measured surface tensions), were 1.3 J/m² too high on average, and their differences hardly beat predicting none (1.15 against 1.26 J/m²). The work functions of 41 faces, nearly all of elements, were 0.31 eV off, and 0.11 eV too low on average. Works between other compounds, and the distance, are unchecked. About a fifth of the library was added after this comparison: most of its magnets, ordered alloys and semimetals, every crystal of over 24 atoms, and those with Pr, Nd or a noble gas.", "properties": {"work of separation": {"bar": "missed, with an error in a change of 1.18 J/m², against a bar of 0.45 and 1.44 for predicting no change", "least_change_taken_as_resolved": "1.45 J/m²"}, "contact potential": {"bar": "missed, with an error in a change of 0.41 eV, against a bar of 0.30 and 0.82 for predicting no change", "least_change_taken_as_resolved": "0.45 eV"}}}, "warnings": ["The 4f electrons of Sm are held in the core, as for a trivalent atom, by pslibrary's PAW files with an added f projector that was set by agreement with VASP.", "Nothing tests how far the two crystals would react in time, or whether this interface could be grown. Other faces, endings or oxygen contents can give very different values."], "caution": "Some of these results are doubtful; see the notes after them.", "substrate": {"formula": "SmRh", "space_group": "Pm-3m", "face": "(110)", "cells_in_the_ending": 1, "outer_planes_before_relaxing": "SmRh, SmRh at 2.5 Å", "on_the_relaxed_bare_face": "each element's outermost atom lies at a depth of 0.0 Å for Sm and 0.3 Å for Rh", "bare_work_function_eV": 3.46}, "film": {"formula": "CuAu", "space_group": "P4/mmm", "face": "(001)", "cells_in_the_ending": 1, "outer_planes_before_relaxing": "Cu, Au at 1.7 Å", "on_the_relaxed_bare_face": "each element's outermost atom lies at a depth of 0.0 Å for Cu and 1.4 Å for Au", "note": "The lattice lengths are the unstrained crystal's, and the bare levels the strained film's.", "bare_work_function_eV": 4.46}, "fit": "6 cells of CuAu(001) on 3 of SmRh(110), with [100] along [1-11], in 51.0 Å² and 78 atoms; the film is strained by +3.6% and −2.3% in the plane and −1.3% along its normal", "values": {"work_of_separation_J_per_m2": 2.97, "shortest_distance_across_A": 2.54, "contact_potential_eV": 1.0}, "standard_errors": {}, "definitions": {"work_of_separation_J_per_m2": "The energy to part the interface into two relaxed slabs, with the film still strained.", "shortest_distance_across_A": "The shortest distance between an atom of the substrate and one of the film.", "contact_potential_eV": "The film's work function less the substrate's, on the bare faces that join."}, "search": ["the learned potential PET-MAD, with D3's dispersion, relaxed 32 placings of 2 pairs of endings, and has a work of separation of 3.31 J/m² for this one", "SmRh ends, before relaxing and in one cell of its face, in SmRh, SmRh at 2.5 Å", "CuAu ends, before relaxing and in one cell of its face, in Cu, Au at 1.7 Å", "the potential has no spin, and was given Y in place of Sm"], "other_endings": ["in the same DFT with CuAu ending in Au, Cu at 1.7 Å, which ranks 0.24 J/m² behind: contact potential +1.57 eV and work of separation 2.77 J/m², with a bare work function of 5.03 eV for CuAu and Au–Rh nearest across (its joined cell's furthest atom, of Rh, moved 0.34 Å)"], "bonding": "shortest distance across 2.54 Å (Cu–Rh, the film's atom first); contacts within 1.17 times their covalent radii and 0.7 Å of both atoms' shortest: Cu–Rh 17.6 per nm² at 2.54–2.77 Å, Cu–Sm 19.6 per nm² at 2.76–3.11 Å", "structure": {"cell_A": [[3.468, 4.905, 0.0], [-6.936, 4.905, 0.0], [0.0, 0.0, 38.4]], "symbols": "Sm Rh Sm Rh Sm Rh Sm Rh Sm Rh Sm Rh Sm Rh Sm Rh Sm Rh Sm Rh Sm Rh Sm Rh Sm Rh Sm Rh Sm Rh Au Cu Au Cu Au Cu Au Cu Au Cu Au Cu Au Cu Au Cu Au Cu Au Cu Au Cu Au Cu Au Cu Au Cu Au Cu Au Cu Au Cu Au Cu Au Cu Au Cu Au Cu Au Cu Au Cu Au Cu", "substrate_atoms": 30, "positions_from_the_learned_potential_A": [[-3.47, 4.9, 7.59], [-1.73, 7.35, 7.83], [-3.46, 7.36, 9.99], [-1.73, 4.9, 9.9], [-3.47, 4.9, 12.34], [-1.73, 7.36, 12.34], [-3.46, 7.32, 14.68], [-1.73, 4.91, 14.73], [-3.54, 4.77, 17.07], [-1.88, 7.21, 17.1], [-6.93, 4.9, 7.59], [-5.2, 7.35, 7.83], [0.0, 2.45, 9.99], [-5.2, 4.9, 9.9], [0.0, 0.0, 12.34], [1.73, 2.45, 12.34], [-0.01, 2.48, 14.68], [-5.21, 4.87, 14.68], [3.46, 4.9, 17.01], [-5.21, 7.33, 16.85], [0.0, 4.9, 7.59], [-1.73, 2.44, 7.83], [-3.46, 2.45, 9.99], [1.73, 4.9, 9.9], [0.0, 4.9, 12.34], [-1.73, 2.45, 12.34], [-3.47, 2.46, 14.69], [1.75, 4.92, 14.66], [0.09, 5.06, 17.02], [-1.57, 2.63, 17.1], [-3.75, 4.57, 30.81], [-5.77, 4.16, 29.18], [-3.74, 4.57, 27.48], [-5.77, 4.16, 25.8], [-3.75, 4.57, 24.11], [-5.79, 4.18, 22.42], [-3.71, 4.61, 20.73], [-2.11, 8.8, 19.14], [-1.43, 2.93, 30.81], [-3.46, 2.52, 29.18], [-1.43, 2.93, 27.48], [-3.46, 2.52, 25.8], [-1.43, 2.93, 24.11], [-3.43, 2.54, 22.44], [-1.44, 3.0, 20.79], [-3.48, 2.46, 18.97], [0.88, 1.3, 30.81], [-1.15, 0.89, 29.18], [0.88, 1.3, 27.48], [-1.14, 0.89, 25.8], [0.88, 1.3, 24.11], [-1.11, 0.9, 22.4], [-6.02, 6.12, 20.63], [-1.34, 1.07, 19.14], [-2.01, 7.02, 30.81], [-4.04, 6.61, 29.18], [-2.01, 7.02, 27.48], [-4.03, 6.61, 25.8], [-2.01, 7.02, 24.11], [-4.1, 6.64, 22.42], [-2.01, 6.99, 20.91], [-3.84, 6.85, 18.95], [0.3, 5.38, 30.81], [-1.72, 4.97, 29.18], [0.3, 5.38, 27.48], [-1.72, 4.98, 25.8], [0.3, 5.38, 24.11], [-1.73, 4.96, 22.5], [0.28, 5.34, 20.79], [-1.71, 5.1, 19.12], [2.61, 3.75, 30.81], [0.59, 3.34, 29.18], [2.61, 3.75, 27.48], [0.59, 3.34, 25.8], [2.61, 3.75, 24.11], [0.62, 3.28, 22.41], [2.57, 3.8, 20.65], [0.43, 3.08, 18.94]], "relaxed_positions_A": [[-3.47, 4.9, 7.59], [-1.73, 7.35, 7.83], [-3.46, 7.36, 9.99], [-1.73, 4.9, 9.9], [-3.47, 4.9, 12.34], [-1.73, 7.36, 12.34], [-3.46, 7.31, 14.76], [-1.73, 4.9, 14.83], [-3.54, 4.73, 17.25], [-1.92, 7.18, 17.28], [-6.93, 4.9, 7.59], [-5.2, 7.35, 7.83], [0.0, 2.45, 9.99], [-5.2, 4.9, 9.9], [0.0, 0.0, 12.34], [1.73, 2.45, 12.34], [-0.02, 2.48, 14.77], [-5.22, 4.88, 14.78], [3.46, 4.9, 17.18], [-5.19, 7.33, 16.96], [0.0, 4.9, 7.59], [-1.73, 2.44, 7.83], [-3.46, 2.45, 9.99], [1.73, 4.9, 9.9], [0.0, 4.9, 12.34], [-1.73, 2.45, 12.34], [-3.46, 2.46, 14.76], [1.75, 4.9, 14.74], [0.1, 5.08, 17.18], [-1.51, 2.65, 17.33], [-3.75, 4.59, 31.01], [-5.78, 4.18, 29.38], [-3.75, 4.59, 27.68], [-5.78, 4.18, 26.0], [-3.75, 4.59, 24.31], [-5.79, 4.24, 22.62], [-3.71, 4.62, 20.84], [-2.14, 8.72, 19.34], [-1.44, 2.95, 31.01], [-3.47, 2.54, 29.38], [-1.44, 2.96, 27.68], [-3.46, 2.55, 26.0], [-1.44, 2.96, 24.31], [-3.39, 2.59, 22.62], [-1.42, 3.07, 20.87], [-3.49, 2.43, 19.16], [0.87, 1.32, 31.01], [-1.15, 0.91, 29.38], [0.87, 1.32, 27.68], [-1.15, 0.91, 26.0], [0.87, 1.32, 24.31], [-1.1, 0.97, 22.57], [-6.03, 6.11, 20.77], [-1.34, 1.07, 19.35], [-2.02, 7.04, 31.01], [-4.04, 6.63, 29.38], [-2.02, 7.04, 27.68], [-4.04, 6.63, 26.0], [-2.02, 7.04, 24.31], [-4.14, 6.63, 22.61], [-2.03, 7.03, 21.19], [-3.9, 6.86, 19.14], [0.29, 5.41, 31.01], [-1.73, 5.0, 29.38], [0.29, 5.41, 27.68], [-1.73, 5.0, 26.0], [0.29, 5.41, 24.31], [-1.75, 4.94, 22.68], [0.27, 5.38, 21.01], [-1.72, 5.31, 19.31], [2.6, 3.77, 31.01], [0.58, 3.36, 29.38], [2.61, 3.77, 27.68], [0.58, 3.36, 26.0], [2.6, 3.77, 24.31], [0.59, 3.28, 22.59], [2.56, 3.81, 20.86], [0.56, 3.09, 19.1]], "largest_force_eV_per_A": 0.031}, "notes_on_the_results": {"known_limit": "Where our DFT code holds a lanthanide's 4f shell in the core, it uses pslibrary's PAW files with an added f projector. That projector was set by agreement with VASP, so a repeat in VASP isn't wholly independent. ", "warnings": ["The calculated cell of CuAu differs in shape from its measured one by over 5%, so the fit and the strains may not be the real crystal's."]}, "run_times": ["structure search with the learned potential PET-MAD and D3 (78 atoms): 149 s on 16 vCPUs (AMD EPYC).", "r²SCAN+rVV10 relaxation of a slab in our DFT code, 5 runs (30 to 78 atoms): 30 to 375 s each on 16 vCPUs (AMD EPYC, Intel Xeon).", "r²SCAN+rVV10 single point of a slab in our DFT code, 5 runs (30 to 78 atoms): 37 to 211 s each on 16 vCPUs (AMD EPYC, Intel Xeon)."]}